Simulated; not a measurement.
{"formula": "La3Ge2Cl", "space_group": "Immm", "property": "Bader charges", "method": {"name": "r²SCAN, with Bader's analysis of the density", "program": "our DFT code", "known_error": "In our tests on over 100 crystals, our DFT code's and VASP's mean charges of an element differed by 0.01 e in the median, and by about 0.3 e at most, in perchlorates, where our DFT code's match a calculation with all the electrons."}, "notes": ["A Bader charge is not an oxidation state: in a salt it's usually smaller, and in an alloy it also counts how the atoms share the space.", "Our own script averages the atoms' charges, and gives any maximum of the density on a bond between two like atoms of a non-metal or metalloid to those atoms.", "Electrons between the atoms, as in an electride, count as an atom's unless the density has a maximum there."], "values": {"mean_charges_e": {"La": 1.53, "Ge": -1.85, "Cl": -0.9}, "mean_basin_volumes_Å3": {"La": 24.8, "Ge": 37.7, "Cl": 28.6}}, "structure": {"cell": {"a": 4.399, "b": 6.14, "c": 13.204}, "sites": [["La", "2a", 0, 0, 0], ["La", "4i", 0, 0, 0.3242], ["Ge", "4j", 0.5, 0, 0.1624], ["Cl", "2d", 0.5, 0, 0.5]], "relaxed_in": "r²SCAN", "starting_structure": "a calculated one from the Alexandria database"}, "ground_state": {"method": "r²SCAN", "program": "our DFT code", "energy_above_hull_meV_per_atom": 0, "magnetic_order": "none"}, "run_times": {"this_property": ["Our DFT code, r²SCAN single point with Bader charges (6 atoms, 480 k-points): 28 s on 4 vCPUs (Intel Xeon)."]}}